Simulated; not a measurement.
{"formula": "LuFe2", "space_group": "Fd-3m", "property": "orbital make-up of the electronic states", "method": {"name": "r²SCAN, with Löwdin's projections of the states", "program": "our DFT code", "known_error": "In our tests on 61 crystals, our DFT code and VASP agreed within 0.05 eV on a centre and 1 point on a share nine times in ten, but another choice of orbitals often changes a share by 10 to 60% of itself, and typically moves a centre by 0.1 eV, or by 0.3 for an early metal's d and 0.7 for a metal's p."}, "notes": ["Our DFT code projects the states on free atoms' orbitals, made orthogonal by Löwdin's method, and our own script averages over energy, so counts and shares are approximate.", "A shell's centre is the mean energy of the middle 80% of its filled states, over all its element's atoms, and its marks are the means around their 10% and 90% points. Its count includes its share of the bonds, so a formally empty shell has one too.", "Energies are from the Fermi level, and states are counted down to −12 eV, or −17 for Lu 5d. A shell may have gaps between its marks, so its centre is a mean and needn't be a level. Weight in a distant band can pull a mark far out, and the centre too.", "Densities of states are of both spins, and are converged to about 5%, except beside narrow peaks and in dips. Those at the Fermi level are averaged over about 0.1 eV, so beside a steep edge they take in its tail.", "The rest of the states lies in shells that aren't named, such as most elements' outer s, or in no orbital, as between the atoms. Most metals' empty p shells aren't projected on, so their neighbours' counts and shares take in part of that weight.", "The d shell of Lu is wide enough to take in part of the neighbours' states, so its weight in the filled states and at the Fermi level can be too high.", "r²SCAN puts Lu's filled 4f levels too high, so their centre is too shallow.", "These states are calculated without spin–orbit coupling, which would split Lu 4f.", "The remaining notes are on the crystal's structure and ground state.", "r²SCAN puts the magnetic metals Cr, Fe and Co too low in energy beside many of their compounds, so one that has been made can seem unstable, most of all where that element is among its competing phases.", "r²SCAN can give a metal moments that are too large, or that the real one lacks, and can choose the wrong order."], "structure": {"origin_choice": 2, "cell": {"a": 7.214}, "sites": [["Lu", "8a", 0.125, 0.125, 0.125], ["Fe", "16d", 0.5, 0.5, 0.5]], "relaxed_in": "r²SCAN", "starting_structure": "a calculated one from the Materials Project"}, "values": {"filled_shells": {"Lu 5d": {"electrons_per_atom": 2.4, "centre_eV": -1.83, "lower_mark_eV": -4.1, "upper_mark_eV": -0.2}, "Lu 4f": {"electrons_per_atom": 14.0, "centre_eV": -3.94, "lower_mark_eV": -4.0, "upper_mark_eV": -3.8}, "Fe 3d": {"electrons_per_atom": 6.8, "centre_eV": -1.92, "lower_mark_eV": -3.5, "upper_mark_eV": -0.4}}, "states_at_the_fermi_level_per_eV_per_atom": 1.01, "mean_states_per_eV_per_atom_in_ranges_from_the_fermi_level": {"−1.5 to 0 eV": 1.51, "−0.3 to 0 eV": 1.71, "0 to 0.3 eV": 0.49, "0 to 1.5 eV": 0.46}, "shares_at_the_fermi_level_percent": {"Fe 3d": 57, "Lu 5d": 26, "the rest": 16}, "states_at_the_fermi_level_per_eV_per_atom_of_its_element": {"Lu 5d": 0.81, "Lu 4f": 0.007, "Fe 3d": 0.87}}, "ground_state": {"method": "r²SCAN", "program": "our DFT code", "energy_above_hull_meV_per_atom": 5, "magnetic_order": "ferromagnetic"}, "notes_on_the_results": {"notes": ["Within 1.5 eV of the Fermi level the density of states, per eV and atom and averaged over about 0.1 eV, is highest (2.44) at −0.50 eV. It stays above half of that from −0.88 to −0.03 eV. Within 1.5 eV of the Fermi level it is lowest (0.23) at +0.30 eV."]}, "run_times": {"this_property": ["Our DFT code, r²SCAN single point with density of states (6 atoms, 9×9×9 k-mesh, 16×16×16 k-mesh for the density of states, spin-polarised): 50 s on 4 vCPUs (AMD EPYC)."]}}